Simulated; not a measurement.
{"formula": "NbMoGaC", "space_group": "P-3m1", "property": "orbital make-up of the electronic states", "method": {"name": "r²SCAN, with Löwdin's projections of the states", "program": "our DFT code", "known_error": "In our tests on 61 crystals, our DFT code and VASP agreed within 0.05 eV on a centre and 1 point on a share nine times in ten, but another choice of orbitals often changes a share by 10 to 60% of itself, and typically moves a centre by 0.1 eV, or by 0.3 for an early metal's d and 0.7 for a metal's p."}, "notes": ["Our DFT code projects the states on free atoms' orbitals, made orthogonal by Löwdin's method, and our own script averages over energy, so counts and shares are approximate.", "A shell's centre is the mean energy of the middle 80% of its filled states, over all its element's atoms, and its marks are the means around their 10% and 90% points. Its count includes its share of the bonds, so a formally empty shell has one too.", "Energies are from the Fermi level, and states are counted down to −17 eV. A shell may have gaps between its marks, so its centre is a mean and needn't be a level. Weight in a distant band can pull a mark far out, and the centre too.", "Densities of states are of both spins, and are converged to about 5%, except beside narrow peaks and in dips. Those at the Fermi level are averaged over about 0.1 eV, so beside a steep edge they take in its tail.", "The rest of the states lies in shells that aren't named, such as most elements' outer s, or in no orbital, as between the atoms. Most metals' empty p shells aren't projected on, so their neighbours' counts and shares take in part of that weight."], "structure": {"cell": {"a": 3.111, "c": 13.205}, "sites": [["Nb", "2d", "1/3", "2/3", 0.0931], ["Mo", "2d", "1/3", "2/3", 0.4141], ["Ga", "2d", "1/3", "2/3", 0.7422], ["C", "1a", 0, 0, 0], ["C", "1b", 0, 0, 0.5]], "relaxed_in": "r²SCAN", "starting_structure": "a calculated one, made by putting other elements into a structure from the Materials Project or the Crystallography Open Database and relaxing it with the learned potential PET-OMat"}, "values": {"filled_shells": {"Nb 4d": {"electrons_per_atom": 4.1, "centre_eV": -3.38, "lower_mark_eV": -8.0, "upper_mark_eV": -0.7}, "Mo 4d": {"electrons_per_atom": 5.2, "centre_eV": -3.49, "lower_mark_eV": -7.9, "upper_mark_eV": -0.6}, "Ga 4s": {"electrons_per_atom": 1.1, "centre_eV": -6.74, "lower_mark_eV": -9.1, "upper_mark_eV": -3.7}, "Ga 4p": {"electrons_per_atom": 2.1, "centre_eV": -3.32, "lower_mark_eV": -7.6, "upper_mark_eV": -1.4}, "C 2p": {"electrons_per_atom": 3.1, "centre_eV": -5.26, "lower_mark_eV": -6.7, "upper_mark_eV": -3.4}}, "states_at_the_fermi_level_per_eV_per_atom": 0.46, "mean_states_per_eV_per_atom_in_ranges_from_the_fermi_level": {"−1.5 to 0 eV": 0.37, "−0.3 to 0 eV": 0.39, "0 to 0.3 eV": 0.45, "0 to 1.5 eV": 0.68}, "shares_at_the_fermi_level_percent": {"Mo 4d": 40, "Nb 4d": 39, "Ga 4p": 9, "C 2p": 6, "Ga 4s": 4, "the rest": 3}, "states_at_the_fermi_level_per_eV_per_atom_of_its_element": {"Nb 4d": 0.73, "Mo 4d": 0.73, "Ga 4s": 0.072, "Ga 4p": 0.16, "C 2p": 0.11}}, "ground_state": {"method": "r²SCAN", "program": "our DFT code", "energy_above_hull_meV_per_atom": 52, "magnetic_order": "none"}, "notes_on_the_results": {"notes": ["Within 1.5 eV of the Fermi level the density of states, per eV and atom and averaged over about 0.1 eV, is highest (1.10) at +1.15 eV. Within 1.5 eV of the Fermi level it is lowest (0.23) at −1.25 eV."]}, "run_times": {"this_property": ["Our DFT code, r²SCAN single point with density of states (8 atoms, 507 k-points, 2,880-point k-mesh for the density of states): 11 s on 16 vCPUs (AMD EPYC)."]}}